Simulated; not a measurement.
{"formula": "MgCd4Se5", "space_group": "I-4", "property": "quasiparticle band gap", "method": {"name": "G₀W₀ from r²SCAN, without phonons or spin–orbit coupling, but for the values that name the coupling", "program": "dft", "known_error": "In our tests on 44 semiconductors without heavy atoms, none an oxide, G₀W₀ from r²SCAN missed the measured band gap by 0.15 eV on average, and was more often too wide."}, "notes": ["For the gap with spin–orbit coupling, each band edge is moved as the coupling moves it in r²SCAN.", "The DFT code gives the quasiparticle levels, and our own scripts extrapolate them in plane waves and k-points and interpolate them onto a denser mesh of k-points."], "values": {"band_gap_eV": 2.25, "gap_type": "direct", "valence_top_at": "Γ", "conduction_bottom_at": "Γ", "least_direct_gap_eV": 2.25, "numerical_error_eV": 0.06, "quasiparticle_weight_at_valence_top": 0.78, "quasiparticle_weight_at_conduction_bottom": 0.81, "gap_between_the_same_states_in_r²SCAN_eV": 1.51, "gap_between_the_same_states_with_bare_exchange_eV": 7.2, "band_gap_with_spin_orbit_eV": 2.13, "least_direct_gap_with_spin_orbit_eV": 2.13}, "structure": {"cell": {"a": 9.589, "c": 6.065}, "sites": [["Mg", "2a", 0, 0, 0], ["Cd", "8g", 0.1003, 0.2984, 0.5008], ["Se", "2c", 0, 0.5, 0.25], ["Se", "8g", 0.0973, 0.8044, 0.757]], "relaxed_in": "r²SCAN+rVV10", "starting_structure": "a calculated one, made by putting other elements into a structure from the Materials Project or the Crystallography Open Database and relaxing it with the learned potential PET-OMat"}, "ground_state": {"method": "r²SCAN+rVV10", "program": "dft", "energy_above_hull_meV_per_atom": 6, "band_gap_eV": 1.45, "magnetic_order": "none"}, "notes_on_the_results": {"notes": ["G₀W₀ starts from r²SCAN without rVV10, whose gap on this structure is 1.51 eV.", "On 64 k-points, with the screening and the empty bands cut off at 100 eV, G₀W₀'s gap is an unconverged 2.11 eV. Extrapolating the mesh, from 24 and 64 points, changes that by +0.02 eV. Extrapolating the basis, by runs with harder PAW files and cutoffs of up to 260 eV on a coarser mesh, and by a remainder that is fitted to higher cutoffs in small cells, changes it by +0.11 eV. The numerical error is about ±0.06 eV, mostly from the basis."]}, "run_times": {"this_property": ["G₀W₀@r²SCAN quasiparticle energies with their ground state, 4 runs (10 atoms): from 15 s (3 k-points, 718 bands, 100 eV screening cutoff) to 53 s (3 k-points, 1,427 bands, 165 eV screening cutoff) on 4 vCPUs (AMD EPYC), summing to 2.2 min.", "G₀W₀@r²SCAN quasiparticle energies with their ground state, 2 runs (10 atoms): 22 s (24 k-points, 718 bands, 100 eV screening cutoff) and 1.9 min (3 k-points, 2,739 bands, 260 eV screening cutoff) on 16 vCPUs (AMD EPYC).", "G₀W₀@r²SCAN quasiparticle energies with their ground state (10 atoms, 4×4×4 k-mesh, 718 bands, 100 eV screening cutoff): 36 s on 60 vCPUs (Intel Xeon).", "r²SCAN+rVV10 single point with band energies, 2 runs (10 atoms, 32 k-points): 6 s (bands at 4 k-points) and 7 s (bands at 9 k-points) on 4 vCPUs (AMD EPYC 9R45).", "r²SCAN single point, 2 runs (10 atoms): 7 s (32 k-points) and 14 s (160 k-points) on 4 vCPUs (AMD EPYC).", "r²SCAN single point with band energies, 2 runs (10 atoms, 32 k-points): 7 s (bands at 3 k-points) and 23 s (bands at 45 k-points) on 4 vCPUs (AMD EPYC).", "r²SCAN+SOC single point with band energies (10 atoms, 32 k-points, with a search for the band edges over many further k-points): 3 s on one H100 GPU.", "Together these used 86 vCPU-minutes and 3 s of an H100."]}}